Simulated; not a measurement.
{"material": "A free film of hexagonal (P-3m1) La2O3 with (0001) faces, 4 layers of cations thick, with its lattice free, bare", "series": ["A free film of hexagonal (P-3m1) La2O3 with (0001) faces, 4 layers of cations thick, bare. What changes is the strain."], "method": "Plane-wave PAW DFT in VASP 6.6.1, with static nuclei and a 600 eV cutoff, on a neutral periodic film of La4O6 with 14 Å of vacuum and a dipole correction. It was cut from the crystal's r²SCAN+rVV10 structure (indexed on a cell of 3.927, 3.927 and 6.079 Å at 90.0°, 90.0° and 120.0°), with a face of 3.927 × 3.927 Å at 60.0°. Energies are on a 2×4 k-mesh that is shifted off Γ. Levels are on a 4×4 one with Γ, which can miss a band's edge, and so are HSE06's energies, as differences from r²SCAN+rVV10's. One-shot HSE06 is HSE06's energy and levels on r²SCAN+rVV10's orbitals, without self-consistency. There is no vibrational energy, substrate or electrode. It began as the film that was found at that lattice with the help of the learned potential PET-MAD, whose search is in its own record, and r²SCAN+rVV10 then relaxed its atoms and its face's cell, with steps from PET-MAD. Areas are those before that, and its bonds are compared with the crystal's with that strain undone. Every atom was free, with no symmetry. The other functionals' values are single points on that structure and on its crystal's. By our own marks, a film keeps its phase if at most a twentieth of its middle layers' bonds break, as few are new, and as vectors they lie within 0.35 Å of the crystal's on average. A bond that moves by over 1.2 Å counts as broken.", "known_errors": ["r²SCAN+rVV10's bare surface energies, as means over Wulff shapes, against 17 measured on oxides, nearly all by calorimetry on powders: 28% off on average (our mark is 25%), and 7 are too large in size; the changes between them are 79% off (mark 50%), and 37 of 49 go the right way. This missed our marks. The measurements disagree too: monoclinic ZrO2 has 3.45 J/m² by its heat of solution (Radha et al., 2009), and 1.93 by that of adsorbing water (Drazin and Castro, 2015).", "r²SCAN+rVV10's shifts of the outer atoms, against 18 from diffraction on TiO2, Al2O3, MgO and ZnO: 64% off on average (our mark is 40%), and 12 are too large in size; 16 of 18 have the right sign. This missed our marks.", "The crystals' ionisation energies in HSE06, one-shot or self-consistent, against 9 from photoemission on oxides and GaN: 7% off on average (our mark is 10%), and 3 are too large in size; the changes between them are 71% off (mark 50%), and 24 of 27 go the right way. This missed our marks.", "A search with twice the effort, from another seed, found a lower form, by over 0.02 J/m², in 0 of 40 bare films that keep their phase. The largest gain was 0.00 J/m², or 0% of their mean surface energy.", "The records give the forms so found, but a film with no such start may have missed as much.", "In PBEsol, Quantum ESPRESSO's energies for each area differ from VASP's by 1.1% on average, in 82 of our bare films.", "On average over the 28 of our bare La2O3 films that had both, one-shot HSE06 differs from self-consistent HSE06 by 0.1% in the energy for each area, +0.13 eV (+2.4%) in the ionisation energy and +0.15 eV (+3.5%) in the gap."], "thickness_at_the_crystal's_density_nm": 1.22, "r²SCAN+rVV10_phase": "Of the 20 bonds that its middle has as cut, it has broken 0, and it has made 0 new. As vectors they lie 0.04 Å from the crystal's. The coordination there is 5.9. So it keeps its phase.", "energies": {"about": "The film's energy over that of its crystal, for the area of its two faces, so it's their mean.", "surface_energy_J_per_m2": {"r²SCAN+rVV10": 0.916, "r²SCAN": 0.743, "PBEsol": 0.704, "LDA": 0.843, "one-shot HSE06": 0.642, "HSE06": 0.647, "spread_as_percent_of_the_main_value": 30}, "the_compound's_usual_phase": "hexagonal (P-3m1)", "the_film's_energy_over_that_phase's_crystal_meV_per_cation": {"r²SCAN+rVV10": 381.7, "r²SCAN": 309.9, "PBEsol": 293.3, "LDA": 351.4, "one-shot HSE06": 267.8, "HSE06": 269.5}}, "r²SCAN+rVV10_stress": {"principal_strains_percent": [-1.83, -1.9], "energy_gained_by_freeing_the_lattice_meV_per_cation": 24.4}, "levels_eV": {"the_top's_vacuum_over_the_bottom's": {"r²SCAN+rVV10": 0.01, "r²SCAN": 0.01, "PBEsol": 0.01, "LDA": 0.01, "HSE06": 0.01}, "about_the_edges": "Against the vacuum beside each face. The film's own edges are its last filled and first empty levels, wherever in the film they lie. The crystal's edges are those of the bulk, placed by the mean potential at the middle layers' cations, so they leave out surface states and confinement.", "the_film's_own_edges": {"r²SCAN+rVV10": {"top": {"ionisation_energy": 6.04, "electron_affinity": 1.54}, "bottom": {"ionisation_energy": 6.03, "electron_affinity": 1.53}, "gap": 4.5}, "one-shot HSE06": {"top": {"ionisation_energy": 6.75, "electron_affinity": 0.95}, "bottom": {"ionisation_energy": 6.74, "electron_affinity": 0.94}, "gap": 5.8}, "HSE06": {"top": {"ionisation_energy": 6.69, "electron_affinity": 1.07}, "bottom": {"ionisation_energy": 6.68, "electron_affinity": 1.06}, "gap": 5.61}}, "the_crystal's_edges": {"r²SCAN+rVV10": {"top": {"ionisation_energy": 5.8, "electron_affinity": 1.55}, "bottom": {"ionisation_energy": 5.79, "electron_affinity": 1.54}, "gap": 4.25}, "one-shot HSE06": {"top": {"ionisation_energy": 6.52, "electron_affinity": 1.02}, "bottom": {"ionisation_energy": 6.51, "electron_affinity": 1.01}, "gap": 5.51}, "HSE06": {"top": {"ionisation_energy": 6.43, "electron_affinity": 1.05}, "bottom": {"ionisation_energy": 6.42, "electron_affinity": 1.04}, "gap": 5.38}}}, "r²SCAN+rVV10_structure": {"about": "Coordinations are Hoppe's effective ones, with their weighted bond lengths. An anion's charge is Bader's, with its hydrogens'. A face's anions are those down to 1.2 Å under its outer layer of cations.", "space_group_within_0.05_A": "P-3m1", "its_cut_leaves_two_like_faces": true, "the_crystal": {"coordination": 6.0, "bond_A": 2.45, "bader_charge_e": 2.08, "anions": ["2 O on 4 cations at 2.38 Å, -1.36 e", "1 O on 6 cations at 2.71 Å, -1.43 e"]}, "layers_of_cations_from_the_top": {"coordination": [4.7, 5.9, 5.9, 4.7], "bond_A": [2.408, 2.43, 2.43, 2.407], "bader_charge_e": [2.07, 2.07, 2.07, 2.07]}, "spacings_between_them_A": [3.068, 3.166, 3.068], "their_changes_from_the_crystal's_percent": [2.9, 2.3, 2.9], "each_face's_anions_and_any_foreign_ones_inside": {"top": ["1 O on 3 cations at 2.32 Å, -1.36 e"], "bottom": ["1 O on 3 cations at 2.32 Å, -1.36 e"]}, "cell_A": [[3.855, -0.001, 0.0], [1.926, 3.337, 0.0], [0.0, 0.0, 24.6]], "fractional_positions": {"O": "0.6748 0.6680 0.7157; 0.0083 0.0013 0.6263; 0.3415 0.3346 0.5362; 0.6753 0.6677 0.4638; 0.0085 0.0011 0.3737; 0.3419 0.3343 0.2843", "La": "0.3410 0.3349 0.6891; 0.6753 0.6677 0.5644; 0.3415 0.3346 0.4356; 0.6757 0.6674 0.3109"}}, "run_times": ["a crystal's r²SCAN+rVV10 relaxation in VASP, with steps from PET-MAD (5 atoms): 461 s on 8 vCPUs (AMD EPYC).", "a search of the faces with the learned potential PET-MAD, 2 runs (10 atoms): 46 to 57 s each on 16 vCPUs (Intel Xeon).", "a film's r²SCAN+rVV10 relaxation in VASP, with steps from PET-MAD, 2 runs (10 atoms): 362 to 662 s each on 8 vCPUs (AMD EPYC).", "a film's single points in VASP, in r²SCAN+rVV10, r²SCAN, PBEsol and the LDA, with Bader's charges by critic2 (10 atoms): 324 s on 8 vCPUs (AMD EPYC).", "a film's one-shot HSE06 single point in VASP, after one in r²SCAN+rVV10 (10 atoms): 204 s on 8 vCPUs (AMD EPYC).", "a film's HSE06 single point in VASP, after one in r²SCAN+rVV10 (10 atoms): 1,833 s on 16 vCPUs (Intel Xeon).", "a crystal's single points in VASP, in r²SCAN+rVV10, r²SCAN, PBEsol and the LDA, with Bader's charges by critic2, 2 runs (5 atoms): 153 to 186 s each on 8 vCPUs (AMD EPYC).", "a crystal's one-shot HSE06 single point in VASP, after one in r²SCAN+rVV10, 2 runs (5 atoms): 136 to 155 s each on 8 vCPUs (AMD EPYC).", "a crystal's HSE06 single point in VASP, after one in r²SCAN+rVV10, 2 runs (5 atoms): 1,448 to 2,116 s each on 16 vCPUs (AMD EPYC)."]}